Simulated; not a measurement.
{"formula": "Y2IrTe", "space_group": "R3m", "property": "orbital make-up of the electronic states", "method": {"name": "r²SCAN+rVV10, with Löwdin's projections of the states", "program": "our DFT code", "known_error": "In our tests on 61 crystals, our DFT code and VASP agreed within 0.05 eV on a centre and 1 point on a share nine times in ten, but another choice of orbitals often changes a share by 10 to 60% of itself, and typically moves a centre by 0.1 eV, or by 0.3 for an early metal's d and 0.7 for a metal's p."}, "notes": ["Our DFT code projects the states on free atoms' orbitals, made orthogonal by Löwdin's method, and our own script averages over energy, so counts and shares are approximate.", "A shell's centre is the mean energy of the middle 80% of its filled states, over all its element's atoms, and its marks are the means around their 10% and 90% points. Its count includes its share of the bonds, so a formally empty shell has one too.", "Energies are from the Fermi level, and states are counted down to −12 eV, or −17 for Y 4d, Te 5s and Te 5p. A shell may have gaps between its marks, so its centre is a mean and needn't be a level. Weight in a distant band can pull a mark far out, and the centre too.", "Densities of states are of both spins, and are converged to about 5%, except beside narrow peaks and in dips. Those at the Fermi level are averaged over about 0.1 eV, so beside a steep edge they take in its tail.", "The rest of the states lies in shells that aren't named, such as most elements' outer s, or in no orbital, as between the atoms. Most metals' empty p shells aren't projected on, so their neighbours' counts and shares take in part of that weight.", "The d shell of Y is wide enough to take in part of the neighbours' states, so its weight in the filled states and at the Fermi level can be too high.", "These states are calculated without spin–orbit coupling, which would split Ir 5d and Te 5p."], "structure": {"cell": {"a": 4.13, "c": 21.439}, "sites": [["Y", "3a", 0, 0, 0], ["Y", "3a", 0, 0, 0.1957], ["Ir", "3a", 0, 0, 0.5962], ["Te", "3a", 0, 0, 0.4322]], "relaxed_in": "r²SCAN+rVV10", "starting_structure": "a calculated one from the Alexandria database"}, "values": {"filled_shells": {"Y 4d": {"electrons_per_atom": 1.9, "centre_eV": -2.69, "lower_mark_eV": -5.5, "upper_mark_eV": -0.6}, "Ir 5d": {"electrons_per_atom": 8.3, "centre_eV": -2.27, "lower_mark_eV": -3.2, "upper_mark_eV": -1.5}, "Te 5s": {"electrons_per_atom": 1.7, "centre_eV": -11.59, "lower_mark_eV": -12.0, "upper_mark_eV": -10.2}, "Te 5p": {"electrons_per_atom": 4.6, "centre_eV": -3.18, "lower_mark_eV": -4.6, "upper_mark_eV": -1.5}}, "states_at_the_fermi_level_per_eV_per_atom": 0.64, "mean_states_per_eV_per_atom_in_ranges_from_the_fermi_level": {"−1.5 to 0 eV": 0.41, "−0.3 to 0 eV": 0.53, "0 to 0.3 eV": 0.51, "0 to 1.5 eV": 0.52}, "shares_at_the_fermi_level_percent": {"Y 4d": 59, "Ir 5d": 10, "Te 5p": 5, "Te 5s": 1, "the rest": 25}, "states_at_the_fermi_level_per_eV_per_atom_of_its_element": {"Y 4d": 0.75, "Ir 5d": 0.25, "Te 5s": 0.03, "Te 5p": 0.14}}, "ground_state": {"method": "r²SCAN+rVV10", "program": "our DFT code", "energy_above_hull_meV_per_atom": 107, "magnetic_order": "none"}, "notes_on_the_results": {"notes": ["Within 1.5 eV of the Fermi level the density of states, per eV and atom and averaged over about 0.1 eV, is highest (1.72) at −1.45 eV. It stays above half of that from −2.98 to −1.32 eV, which reaches beyond those 1.5 eV. Within 1.5 eV of the Fermi level it is lowest (0.003) at −0.90 eV."]}, "run_times": {"this_property": ["Our DFT code, r²SCAN+rVV10 single point with density of states (4 atoms, 10×10×10 k-mesh, 19×19×19 k-mesh for the density of states): 33 s on 16 vCPUs (AMD EPYC)."]}}